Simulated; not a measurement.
{"formula": "Ca4Al6O12(SO4)", "space_group": "I-4", "property": "band gap", "method": {"name": "HSE06, without phonons or spin–orbit coupling, but for the values that name the coupling", "program": "dft"}, "structure": {"cell": {"a": 9.232, "c": 9.31}, "sites": [["Ca", "8g", 0.2032, 0.2689, 0.0317], ["Al", "2a", 0, 0, 0], ["Al", "2b", 0, 0, 0.5], ["Al", "8g", 0.0131, 0.2489, 0.7458], ["S", "2c", 0, 0.5, 0.25], ["O", "8g", 0.0156, 0.3697, 0.1585], ["O", "8g", 0.0283, 0.841, 0.9057], ["O", "8g", 0.0701, 0.1474, 0.5978], ["O", "8g", 0.1477, 0.663, 0.7008]], "relaxed_in": "r²SCAN", "starting_structure": "a calculated one from the Alexandria database"}, "values": {"band_gap_eV": 6.23, "gap_type": "direct", "valence_top_at": "Γ", "conduction_bottom_at": "Γ", "least_direct_gap_eV": 6.23, "band_gap_with_spin_orbit_eV": 6.23}, "ground_state": {"method": "r²SCAN", "program": "dft", "energy_above_hull_meV_per_atom": 18, "band_gap_eV": 5.13, "magnetic_order": "none"}, "notes_on_the_results": {"notes": ["Spin–orbit coupling doesn't change the gap in r²SCAN on this structure, and so is taken not to change HSE06's.", "The remaining notes are on the crystal's structure and ground state.", "Another structure of this formula, one from the Materials Project in space group Aem2, lies 8 meV per atom below the crystal."], "on_the_method": {"known_error": "In our tests on 19 crystals other than halides to which it gave over 6 eV, HSE06 missed the measured gap, mostly an edge of absorption, by 0.65 eV on average, and was usually too narrow."}}, "run_times": {"this_property": ["HSE06 single point with band energies (27 atoms, 16 k-points, bands at 2 k-points): 38 s on 16 vCPUs (AMD EPYC).", "r²SCAN+SOC single point with band energies (27 atoms, 3×3×3 k-mesh, with a search for the band edges over many further k-points): 71 s on 16 vCPUs (AMD EPYC).", "Together these used 29 vCPU-minutes.", "Of these, the runs added for a study of the band edges with spin–orbit coupling (methods run: r²SCAN+SOC) used 19 vCPU-minutes.", "A calculation may also rest on runs that weren't added for it."]}}